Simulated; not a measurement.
{"formula": "Sc2Pt2Si3", "space_group": "Cmcm", "property": "optical response and colour of a metal", "method": {"name": "r²SCAN", "program": "dft", "known_error": "In our tests on 21 metals, its reflectance near 633 nm missed the measured one by 4 percentage points in the median, but by 19 to 28 in copper, TiN and AuAl₂, and in an earlier test by 38 in VN."}, "notes": ["The spectrum is that of independent particles, without local fields or spin–orbit coupling. The free electrons' damping isn't calculated, but taken as 0.1 eV. The transitions between bands are smeared by 0.1 eV, and their lifetimes, which would smooth peaks and dips, are left out.", "A reflectance is a flat surface's at normal incidence, and the colour is that of its mirror reflection in daylight. They and ε are means over polarisations. The film is free-standing and has that mean ε, and the sunlight is AM1.5G. The sphere is far smaller than the wavelength, and a value for a range is a mean over photon energy.", "The lowest plasmon is taken as the first energy at which ε₁ rises through zero with an ε₂ under 2, or under 5 if that zero is sharp. The strongest peak of energy loss can lie far higher. Over 8 eV ε₁ often grazes zero, so the plasmon can be many eV wide, and another zero could have counted. Its energy hasn't been tested against measurement."], "values": {"unscreened_plasma_energy_of_free_electrons_eV": 2.54, "least_unscreened_plasma_energy_over_polarisations_eV": 1.9, "polarisation_of_plasmon_and_onset": "along a", "lowest_plasmon_eV": 18.59, "interband_onset_eV": null, "reflectance_percent": {"450 nm": 46, "550 nm": 47, "633 nm": 50, "650 nm": 50}, "permittivity_at_633_nm": {"ε1": 7.2, "ε2": 21}, "interband_ε2": {"0.5 eV": 41, "0.75 eV": 24, "1 eV": 23, "1.25 eV": 21, "1.5 eV": 18, "2 eV": 20, "3 eV": 15, "5 eV": 10}, "colour_CIELAB": {"L*": 74, "a*": 1, "b*": 1, "C*": 1}, "sunlight_absorbed_by_an_opaque_piece_percent": 50, "daylight_through_a_10_nm_film_percent": 24, "width_of_hyperbolic_range_eV": 0.0, "absorption_of_a_small_sphere_in_water_um2_per_um3": {"400 to 700 nm": 12, "700 to 1350 nm": 5.3}, "mean_interband_ε2_from_800_to_2500_nm": 24}, "structure": {"cell": {"a": 3.968, "b": 16.996, "c": 6.81}, "sites": [["Sc", "4c", 0, 0.0528, 0.25], ["Sc", "4c", 0, 0.8485, 0.25], ["Pt", "8f", 0, 0.3097, 0.5452], ["Si", "4c", 0, 0.2258, 0.25], ["Si", "8f", 0, 0.4401, 0.0746]], "relaxed_in": "r²SCAN", "starting_structure": "a calculated one from the Alexandria database"}, "ground_state": {"method": "r²SCAN", "program": "dft", "energy_above_hull_meV_per_atom": 74, "magnetic_order": "none"}, "notes_on_the_results": {"notes": ["The free electrons' plasma energy is 2.54 eV (3.1 along a, 2.4 along b and 1.9 along c). The plasmon is given for light polarised along a, where the crystal conducts best. That polarisation's ε₁ first rises through zero at 1.37 eV, but with an ε₂ of 15 that is too damped to count as a plasmon. The lowest zero that is sharp, or has little loss, is the plasmon at 18.59 eV.", "For light polarised along a, the ε₂ of the transitions between bands is already over 1 at 0.3 eV, the lowest energy that is looked at, so no onset is given. A clear window, in which it stays under 1 just above the plasmon, is looked for only where the plasmon lies under 5 eV.", "At 633 nm, by axis, ε is 4.6 + 14i along a, 7.3 + 27i along b and 9.7 + 22i along c. Depending on the polarisation, it reflects 43% along a, 55% along b and 51% along c, a contrast of 12 points.", "The absorption of a small sphere of it in water has no strong, clear peak between 0.5 and 5 eV, but rises to 50 μm² per μm³ by 5 eV. The sphere's plasmon needs ε₁ near −3.5 and a small ε₂.", "From 3.78 eV to 5.15 eV, ε₁ is negative for one polarisation and positive for another, and that is the widest of several such stretches. But to count as hyperbolic it has to be larger in size than ε₂ in both, and no such range is 0.05 eV wide. Within that stretch it comes nearest at 4.66 eV, where ε is 2.4 + 10i along a, −2.8 + 12i along b and 1.9 + 14i along c."]}, "run_times": {"this_property": ["r²SCAN single point with independent-particle optics (14 atoms, 360 k-points, 180-point k-mesh for the optics, 180 bands, k·p interpolation between the k-points): 51 s on 16 vCPUs (AMD EPYC)."]}}